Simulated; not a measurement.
{"material": "amorphous SiO₂/largely crystalline HfO₂ with an oxide layer of 75% V and 25% Lu", "family": "dipole layers between amorphous silica and largely crystalline hafnia", "design": {"dopant": "Lu", "codopant": "V", "share": 75}, "added_cations_1e14_per_cm2": {"Lu": 1.81, "V": 5.44}, "method": "Learned potentials made this structure. NEP89 quenched the two films, and PET-MAD relaxed them, and then, with every mass set to 25 u, melted the middle of the stack at 5000 K, held it at 3200 K for 4.5 ps, cooled it to 1400 K in 9 ps and then to 100 K, and relaxed it. r²SCAN at 500 eV (PAW, Γ point, dipole correction) then relaxed it for up to 12 steps, towards 0.12 eV/Å. Atoms tagged 0 stayed where the potentials put them, and those tagged 2 moved as one body. The undoped stacks' and crystalline oxides' values were calculated beforehand in the DFT code, with the same PAW files. A threshold shift is the vacuum step of a blank, which is the same stack with a layer of HfO₂, less this stack's.", "check_against_measurements": "This method missed its check: for six elements, differences between mean shifts were 0.32 V off, where 0.25 was allowed and predicting no change gives 0.44. That supports a large change's direction, and not its size. The other quantities are unchecked. No measured shift was compared for Lu. No measured shift was compared for V.", "limits": "There is no silicon channel, gate metal or fixed charge, and the layer was put at the interface by hand. The potentials have no explicit long-range electrostatics. PET-MAD's energies favour large dipoles more than r²SCAN's do, so it probably exaggerates differences between layers. The slab's free faces can set its gap. The melt's height is fixed by an assumed volume for each oxide, which the added thickness mostly repeats.", "note": "This is one small glass. Its step scatters from glass to glass by 0.6 to 1.2 V, depending on the layer, so only the mean of many is a prediction. A state's shares are as the DFT code divides it among the atoms, and another division would give other shares.", "zero_of_the_shifts": "The blank only adds HfO₂ to HfO₂, which should shift nothing, yet its vacuum step lies 0.26 ± 0.05 V from that of the stack with no layer, for an unknown cause. So the zero of these shifts is unsure by about that much, and those from the blank were mostly more negative than the measured ones. This layer's mean shift is negative from the blank and positive from the stack with no layer, so the calculation doesn't show which way it moves a threshold.", "threshold_shift_of_all_cells_V": {"mean": -0.112, "standard_error": 0.066, "cells": 127, "mean_from_the_stack_with_no_layer": 0.15}, "r2SCAN": {"vacuum_step_hafnia_less_silica_eV": -2.262, "slab_gap_eV": 1.533, "highest_filled_state_shares": {"O": 0.94, "Si": 0.03, "Hf": 0.02, "V": 0.01, "Lu": 0.0}, "lowest_empty_state_shares": {"O": 0.25, "Si": 0.0, "Hf": 0.03, "V": 0.72, "Lu": 0.0}, "threshold_shift_V": 0.801, "largest_force_left_eV_per_angstrom": 0.062, "dopants": {"Lu": {"effective_coordination_number": 5.34, "oxygen_bond_angstrom": 2.226, "share_of_its_oxygens_on_Si": 0.11, "share_of_its_oxygens_on_Hf": 0.56}, "V": {"effective_coordination_number": 3.78, "oxygen_bond_angstrom": 1.724, "share_of_its_oxygens_on_Si": 0.12, "share_of_its_oxygens_on_Hf": 0.72}}, "Si_O_Si_bridges": 43, "oxygens_on_one_Si": 10, "O_O_bonds": 0}, "structure_from_the_learned_potentials": {"cell_angstrom": [10.5, 10.5, 30.0], "elements": "O Si O O O O O O O O O O O Si Si Si O O Si Si O O O O Si Si O Si Si O Si O Si O O O O Si O Si Si O O O Si O O O O O Si O O O O O O O Si O Si O Si O O Si Si Si Si O O O Hf O O Hf Hf O O O O O O O O O O O O Hf O O O Hf O Hf O O O O O O Hf O Hf O O Hf Hf Hf O O Hf O O O Hf Hf O O O O Hf O Hf Hf O Hf O Hf O Hf O O Hf Hf O O O Hf O O O Hf O V Lu O O V O O O V O O O O Lu V O V O O O V O O O O", "tags": "01100111000100001100110111110001100100111000001010010110000111100011001111121122222111212221111211212221112211212222112211212122112221122211121211111111111111111111111111", "positions_angstrom": [[9.02, 7.674, 6.242], [7.903, 8.277, 12.553], [3.39, 7.45, 10.538], [6.569, 7.898, 8.852], [5.704, 0.952, 7.893], [10.002, 3.969, 15.213], [5.663, 5.984, 10.555], [2.451, 1.937, 9.557], [7.184, 9.766, 6.304], [5.627, 4.313, 5.676], [6.888, 3.154, 7.56], [1.285, 3.53, 11.424], [9.786, 10.264, 6.201], [10.114, 6.482, 6.58], [3.222, 9.884, 6.522], [6.782, 3.162, 5.932], [7.356, 0.318, 17.445], [9.046, 8.993, 13.505], [4.653, 4.762, 6.941], [9.652, 3.538, 6.216], [2.871, 4.685, 9.693], [3.423, 5.396, 12.176], [3.261, 10.345, 8.074], [5.859, 2.798, 9.928], [5.021, 5.546, 11.958], [2.418, 6.267, 9.952], [2.07, 9.845, 10.385], [10.451, 5.235, 14.267], [9.175, 4.836, 8.838], [6.327, 1.685, 5.442], [5.993, 0.391, 6.37], [6.873, 10.173, 10.161], [3.088, 8.877, 11.273], [0.166, 2.249, 6.075], [3.303, 5.57, 6.517], [9.662, 6.52, 15.023], [5.41, 5.811, 7.907], [2.508, 6.942, 6.934], [4.451, 9.773, 11.285], [5.352, 2.707, 11.462], [7.685, 8.883, 9.568], [2.224, 7.022, 8.526], [3.272, 8.268, 6.441], [9.987, 6.098, 8.172], [8.67, 9.215, 6.732], [1.891, 0.118, 5.9], [8.303, 8.167, 10.944], [4.352, 3.371, 7.778], [5.947, 1.332, 12.054], [10.084, 5.055, 5.77], [0.534, 0.724, 6.604], [9.679, 4.372, 10.267], [1.067, 7.062, 6.222], [2.605, 8.371, 12.737], [5.736, 4.064, 12.373], [8.748, 9.251, 8.354], [8.274, 3.358, 5.36], [9.363, 3.619, 7.799], [5.638, 2.512, 8.366], [3.764, 2.762, 11.477], [5.957, 10.286, 11.518], [3.064, 1.164, 19.905], [0.277, 4.792, 11.353], [4.597, 10.316, 5.802], [0.81, 0.624, 8.234], [6.348, 6.304, 9.107], [2.581, 3.252, 10.499], [8.537, 9.474, 14.966], [2.168, 0.381, 9.123], [7.698, 5.417, 9.102], [6.648, 9.339, 12.622], [1.05, 6.141, 10.842], [6.077, 6.98, 14.919], [8.922, 9.216, 19.113], [7.255, 3.579, 21.047], [2.068, 0.862, 24.207], [2.254, 10.006, 20.295], [5.249, 4.755, 18.381], [3.817, 7.261, 24.639], [3.816, 10.068, 24.579], [7.315, 10.07, 24.587], [7.318, 2.011, 24.638], [3.817, 4.818, 24.585], [5.843, 1.008, 20.267], [6.875, 5.31, 15.708], [0.278, 8.877, 20.825], [9.057, 4.865, 22.631], [3.35, 6.863, 17.526], [9.066, 7.586, 22.823], [9.066, 0.864, 24.209], [5.566, 10.113, 22.626], [3.949, 2.157, 14.263], [8.379, 0.557, 14.961], [4.524, 7.613, 18.959], [7.284, 5.666, 19.733], [2.067, 6.112, 24.212], [6.143, 7.173, 17.45], [7.09, 8.748, 15.49], [9.056, 10.113, 22.625], [4.284, 5.322, 15.167], [7.315, 4.82, 24.593], [5.566, 4.864, 22.63], [5.568, 0.863, 24.211], [0.752, 7.84, 18.378], [5.49, 4.69, 20.452], [1.954, 3.044, 16.076], [3.817, 2.009, 24.637], [0.318, 3.449, 23.111], [2.007, 2.782, 20.323], [7.52, 8.708, 17.591], [2.065, 4.86, 22.629], [8.816, 7.003, 17.74], [3.819, 8.698, 23.108], [2.068, 2.334, 22.82], [5.567, 7.586, 22.826], [2.064, 10.109, 22.624], [2.885, 8.728, 16.542], [8.948, 4.526, 20.446], [0.315, 10.068, 24.577], [0.318, 7.261, 24.637], [0.614, 0.888, 20.39], [8.554, 1.605, 19.485], [0.318, 8.698, 23.107], [7.377, 9.437, 21.083], [7.317, 3.454, 23.114], [9.291, 0.091, 20.582], [7.318, 7.262, 24.64], [3.818, 3.449, 23.111], [0.189, 3.527, 20.981], [7.204, 5.236, 17.744], [0.319, 2.009, 24.636], [9.066, 6.115, 24.214], [5.569, 2.336, 22.825], [4.034, 9.099, 20.93], [3.096, 6.678, 13.75], [5.568, 6.114, 24.215], [9.067, 2.337, 22.823], [0.316, 4.819, 24.582], [5.938, 9.11, 19.022], [0.241, 3.69, 17.176], [3.788, 3.584, 20.934], [2.067, 7.583, 22.822], [1.21, 8.036, 15.801], [7.317, 8.703, 23.111], [9.927, 6.334, 20.258], [5.765, 9.992, 20.658], [5.628, 3.597, 14.852], [5.151, 6.695, 13.109], [9.545, 2.024, 16.806], [10.326, 7.171, 16.466], [9.352, 8.97, 16.297], [9.991, 5.057, 12.742], [4.14, 7.979, 15.183], [8.077, 1.777, 17.815], [3.016, 0.226, 16.162], [3.023, 9.121, 18.593], [9.887, 2.024, 13.356], [1.504, 5.616, 14.292], [3.443, 4.749, 17.116], [9.014, 2.215, 14.657], [9.165, 4.265, 18.404], [3.273, 1.922, 15.754], [7.071, 3.073, 17.418], [4.492, 2.777, 16.62], [7.572, 2.956, 14.263], [10.067, 7.806, 19.482], [1.773, 3.668, 18.57], [0.598, 5.7, 16.954], [4.545, 6.412, 20.451], [7.507, 6.983, 13.41]]}, "structure_after_r2SCAN": {"cell_angstrom": [10.5, 10.5, 30.0], "elements": "O Si O O O O O O O O O O O Si Si Si O O Si Si O O O O Si Si O Si Si O Si O Si O O O O Si O Si Si O O O Si O O O O O Si O O O O O O O Si O Si O Si O O Si Si Si Si O O O Hf O O Hf Hf O O O O O O O O O O O O Hf O O O Hf O Hf O O O O O O Hf O Hf O O Hf Hf Hf O O Hf O O O Hf Hf O O O O Hf O Hf Hf O Hf O Hf O Hf O O Hf Hf O O O Hf O O O Hf O V Lu O O V O O O V O O O O Lu V O V O O O V O O O O", "tags": "01100111000100001100110111110001100100111000001010010110000111100011001111121122222111212221111211212221112211212222112211212122112221122211121211111111111111111111111111", "positions_angstrom": [[9.02, 7.674, 6.242], [8.155, 8.43, 12.458], [3.479, 7.503, 10.492], [6.569, 7.898, 8.852], [5.704, 0.952, 7.893], [10.415, 4.173, 15.218], [5.72, 6.012, 10.561], [2.518, 1.934, 9.572], [7.184, 9.766, 6.304], [5.627, 4.313, 5.676], [6.888, 3.154, 7.56], [1.358, 3.573, 11.367], [9.786, 10.264, 6.201], [10.114, 6.482, 6.58], [3.222, 9.884, 6.522], [6.782, 3.162, 5.932], [8.077, 0.588, 17.349], [9.38, 9.202, 13.248], [4.653, 4.762, 6.941], [9.652, 3.538, 6.216], [2.997, 4.729, 9.731], [3.623, 5.55, 12.265], [3.261, 10.345, 8.074], [5.875, 2.817, 9.922], [5.2, 5.613, 12.006], [2.507, 6.306, 9.946], [2.145, 9.868, 10.408], [10.814, 5.372, 14.172], [9.175, 4.836, 8.838], [6.327, 1.685, 5.442], [5.993, 0.391, 6.37], [6.942, 10.208, 10.128], [3.219, 8.923, 11.245], [0.166, 2.249, 6.075], [3.303, 5.57, 6.517], [10.136, 6.718, 14.92], [5.41, 5.811, 7.907], [2.508, 6.942, 6.934], [4.584, 9.811, 11.264], [5.425, 2.747, 11.473], [7.693, 8.892, 9.534], [2.224, 7.022, 8.526], [3.272, 8.268, 6.441], [9.987, 6.098, 8.172], [8.67, 9.215, 6.732], [1.891, 0.118, 5.9], [8.405, 8.201, 10.858], [4.352, 3.371, 7.778], [6.054, 1.379, 12.042], [10.084, 5.055, 5.77], [0.534, 0.724, 6.604], [9.71, 4.422, 10.278], [1.067, 7.062, 6.222], [2.856, 8.441, 12.749], [5.895, 4.099, 12.368], [8.748, 9.251, 8.354], [8.274, 3.358, 5.36], [9.363, 3.619, 7.799], [5.638, 2.512, 8.366], [3.837, 2.836, 11.513], [6.08, 10.336, 11.506], [3.918, 1.575, 19.702], [0.363, 4.838, 11.306], [4.597, 10.316, 5.802], [0.81, 0.624, 8.234], [6.348, 6.304, 9.107], [2.669, 3.273, 10.483], [9.091, 9.669, 14.766], [2.168, 0.381, 9.123], [7.698, 5.417, 9.102], [6.854, 9.433, 12.605], [1.138, 6.181, 10.818], [6.522, 7.204, 14.891], [9.765, 9.569, 18.92], [8.158, 3.998, 20.927], [2.977, 1.308, 24.078], [3.13, 10.434, 20.193], [6.052, 5.006, 18.329], [4.726, 7.707, 24.51], [4.726, 10.514, 24.451], [8.225, 10.516, 24.458], [8.228, 2.458, 24.509], [4.727, 5.265, 24.456], [6.673, 1.369, 20.064], [7.359, 5.522, 15.658], [1.164, 9.254, 20.569], [9.967, 5.312, 22.502], [4.073, 7.114, 17.56], [9.975, 8.033, 22.695], [9.976, 1.311, 24.081], [6.475, 10.56, 22.497], [4.512, 2.29, 14.231], [8.978, 0.752, 14.854], [5.328, 7.971, 18.87], [8.114, 6.058, 19.581], [2.977, 6.559, 24.083], [6.873, 7.457, 17.383], [7.696, 8.975, 15.419], [9.966, 10.56, 22.496], [4.74, 5.506, 15.214], [8.224, 5.267, 24.464], [6.476, 5.311, 22.501], [6.478, 1.31, 24.082], [1.564, 8.354, 17.957], [6.37, 5.083, 20.364], [2.476, 3.098, 15.958], [4.726, 2.455, 24.508], [1.227, 3.896, 22.983], [2.86, 3.172, 20.199], [8.27, 8.988, 17.454], [2.974, 5.307, 22.5], [9.623, 7.357, 17.648], [4.728, 9.145, 22.98], [2.977, 2.781, 22.691], [6.477, 8.032, 22.697], [2.974, 10.556, 22.495], [3.403, 8.889, 16.556], [9.824, 4.964, 20.295], [1.224, 10.515, 24.448], [1.227, 7.707, 24.508], [1.483, 1.308, 20.309], [9.36, 1.896, 19.397], [1.227, 9.144, 22.978], [8.285, 9.866, 20.95], [8.227, 3.901, 22.985], [10.178, 0.419, 20.434], [8.228, 7.709, 24.511], [4.727, 3.896, 22.982], [1.064, 3.974, 20.856], [7.937, 5.475, 17.615], [1.228, 2.456, 24.507], [9.975, 6.561, 24.086], [6.479, 2.783, 22.696], [4.924, 9.545, 20.834], [3.423, 6.855, 13.844], [6.478, 6.56, 24.086], [9.977, 2.784, 22.694], [1.225, 5.265, 24.454], [6.796, 9.422, 18.943], [0.925, 3.923, 17.042], [4.649, 3.987, 20.813], [2.976, 8.03, 22.693], [1.949, 8.051, 15.451], [8.226, 9.15, 22.982], [10.868, 6.742, 19.969], [6.644, 10.369, 20.522], [6.124, 3.803, 14.75], [5.495, 6.751, 13.135], [10.231, 2.209, 16.73], [10.982, 7.405, 16.239], [10.058, 9.18, 16.006], [10.164, 5.15, 12.733], [4.672, 8.222, 15.181], [8.799, 2.037, 17.75], [3.571, 0.382, 16.137], [3.815, 9.433, 18.555], [10.417, 2.284, 13.301], [1.869, 5.643, 14.163], [4.192, 4.984, 17.208], [9.53, 2.429, 14.59], [9.892, 4.525, 18.301], [3.854, 2.063, 15.729], [7.792, 3.332, 17.343], [5.064, 2.973, 16.582], [8.063, 3.136, 14.187], [10.944, 8.209, 19.172], [2.527, 3.995, 18.428], [1.208, 5.943, 16.813], [5.408, 6.802, 20.369], [7.879, 7.163, 13.392]]}, "run_times": ["melt and quench of 2 cells with the learned potential PET-MAD, 64 runs (170 atoms): 2,165 to 5,495 s each on 4 vCPUs (AMD EPYC, Intel Xeon).", "r²SCAN relaxation, 128 runs (170 atoms): 115 to 897 s each on 16 vCPUs (AMD EPYC, Intel Xeon).", "HSE06 single point, 4 runs (170 atoms): 672 to 1,406 s each on 16 vCPUs (AMD EPYC, Intel Xeon)."]}